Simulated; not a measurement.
{"formula": "EuMgPb2", "space_group": "P4/mmm", "property": "plasma frequency and Fermi velocity", "method": {"name": "r²SCAN", "program": "The DFT code and BoltzTraP2 26.3.1", "known_error": "In our tests on 28 metals, its plasma frequencies missed the measured ones by 13% in the median and were mostly too high, most of all in the magnets Fe and FeSn, at 1.7 and 2.6 times the measured."}, "notes": ["BoltzTraP2 interpolated the bands from 4025 irreducible k-points. The sums over the Fermi surface are at 300 K, without spin–orbit coupling. The plasma frequency is Drude's, unscreened. All electrons are taken to have one mean free path λ, which isn't calculated. Correlations that make electrons heavier are left out.", "These are the figures of the magnetic order that is given, and can change much with that order.", "The remaining notes are on the crystal's structure and ground state.", "r²SCAN puts Eu's filled 4f levels too high, which narrows the gap of a compound of divalent Eu or closes it, and its volume can be 5% too small.", "r²SCAN can choose the wrong magnetic order in a metal."], "structure": {"cell": {"a": 4.943, "c": 4.58}, "sites": [["Eu", "1a", 0, 0, 0], ["Mg", "1c", 0.5, 0.5, 0], ["Pb", "2e", 0, 0.5, 0.5]], "relaxed_in": "r²SCAN", "starting_structure": "a calculated one from the Alexandria database"}, "values": {"plasma_frequency_eV": 4.61, "rms_fermi_velocity_1e5_m_per_s": 6.86, "resistivity_times_mean_free_path_1e-16_ohm_m2": 16.8, "lowest_plasma_frequency_eV": 4.53, "highest_plasma_frequency_eV": 4.76, "resistivity_times_mean_free_path_along_best_axis_1e-16_ohm_m2": 15.4, "resistivity_times_mean_free_path_along_worst_axis_1e-16_ohm_m2": 17.6}, "ground_state": {"method": "r²SCAN", "program": "dft", "energy_above_hull_meV_per_atom": 33, "magnetic_order": "antiferromagnetic"}, "notes_on_the_results": {"notes": ["The plasma frequency is 4.53 eV in the ab plane and 4.76 along c, with a root mean square of 4.61. On their own k-mesh, these sums have 0.48 states per eV and atom at the Fermi level.", "The resistivity times λ is 17.6 × 10⁻¹⁶ Ω m² in the ab plane and 15.4 along c, with a harmonic mean of 16.8.", "The remaining notes are on the crystal's structure and ground state.", "Spin–orbit coupling takes the ground state's density of states at the Fermi level from 0.49 to 0.61 per eV per atom."]}, "run_times": {"this_property": ["r²SCAN single point with band energies, 16 runs (8 atoms, 384 k-points, spin-polarised): from 9 s (bands at 45 k-points) to 3.7 min (bands at 763 k-points) on 16 vCPUs, summing to 14 min.", "BoltzTraP2, band interpolation and Boltzmann transport, 5 runs (8 atoms, 22 bands): from 23 s (45 irreducible k-points) to 57 s (1,526 irreducible k-points) on 4 vCPUs (AMD EPYC), summing to 3.0 min.", "BoltzTraP2, band interpolation and Boltzmann transport (8 atoms, 22 bands, 4,025 irreducible k-points): 2.3 min on 32 vCPUs (AMD EPYC).", "Together these used 5.2 vCPU-hours."]}}